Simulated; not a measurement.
{"formula": "C10H12MnN2O6", "space_group": "C2/c", "property": "relaxed structure and formation energy", "method": {"name": "r²SCAN+rVV10", "program": "dft", "known_error": "On molecular and organic crystals with hydrogen in our tests, none with a Hubbard U, it put 14 formation energies 0.1 eV per atom below their measured enthalpies, and made volumes 5% too small, on average. Its competing phases and elements may have used one too. Put on one zero, their energies agreed within 0.13 meV per atom in nine of ten, but about one magnetic run in fifty ended in another state."}, "notes": ["The hull is built from a list of measured and predicted phases of these elements, in the same method. Most of those were relaxed by a learned potential and then loosely by DFT, which in a few left the potential's cell as it was.", "In our tests the cohesive energies of 22 transition metals missed by 0.4 eV per atom on average, and a compound carries its elements' errors in proportion.", "The formation energy leaves out zero-point energy, which matters with so much hydrogen, and in our tests those of compounds rich in N–H bonds lay 0.06 to 0.19 eV per atom below their measured enthalpies.", "An organic compound can lie far above the hull and still keep, since its bonds change only over high barriers.", "The groups are judged by their atoms' distances, and leave out bonds to metals.", "A label such as H1 counts that element's sites, in the structure's order.", "The formation energy is relative to N₂ molecules, H₂ molecules, antiferromagnetic δ-Mn (lower in r²SCAN+rVV10 than its usual form), graphite and O₂ molecules.", "Our list of phases has no other structure of this formula, so none was compared.", "Without a U, the gap in r²SCAN+rVV10 of a compound with moments on an open d shell can be several times too narrow.", "r²SCAN+rVV10 can choose the wrong magnetic order, or give one to a crystal that really has none."], "values": {"formation_energy_eV_per_atom": -0.574, "energy_above_hull_meV_per_atom": 132, "cohesive_energy_eV_per_atom": 4.94, "band_gap_eV": 3.17, "gap_is_direct": true, "least_direct_gap_eV": 3.17, "density_g_per_cm3": 2.02, "volume_Å3_per_atom": 8.24, "magnetic_order": "antiferromagnetic", "kind_of_order_is_decided_in_this_method": true, "net_moment_μB_per_formula_unit": 0.0, "covalent_groups_of_non_metals_per_formula_unit": {"C5H6NO3": 2}, "dimensions_of_bonding": 1, "is_polar": false, "nearest_neighbours_Å": {"N–H": 1.02, "H–C": 1.09, "C–O": 1.25, "Mn–O": 2.15}, "neighbours": {"N": "1 H at 1.02 Å and 2 C at 1.34 and 1.46 Å (C–N–C 114°)", "H1, H2, H4, H5 and H6": "1 C at 1.09 to 1.10 Å", "H3": "1 N at 1.02 Å, facing 1 O at 1.94 Å (N–H···O 145°)", "Mn": "6 O (2 at 2.15, 2 at 2.16 and 2 at 2.18 Å) [MnO₆ octahedron, angles 83 to 94°]", "C1": "2 O at 1.25 and 1.26 Å (125° apart) and 1 C at 1.52 Å", "C2": "1 O at 1.25 Å, 1 N at 1.34 Å (O–C–N 126°) and 1 C at 1.51 Å", "C3 and C4": "2 H at 1.09 Å (108° apart) and 2 C at 1.51 to 1.53 Å (C–C–C 104°)", "C5": "1 H at 1.10 Å, 1 N at 1.46 Å and 2 C at 1.52 and 1.53 Å", "O1, O2 and O3": "1 C at 1.25 to 1.26 Å and 1 Mn at 2.15 to 2.18 Å (C–O–Mn 128 to 157°)"}, "lowest_mixture_of_other_formulas": [{"formula": "(NH4)2CO3·H2O", "space_group": "Pnma", "share_of_atoms": 0.411, "formation_energy_eV_per_atom": -0.855, "structure_is_from": "OQMD"}, {"formula": "C", "share_of_atoms": 0.298}, {"formula": "MnO(OH)", "space_group": "P2_1/c", "share_of_atoms": 0.129, "formation_energy_eV_per_atom": -1.754, "structure_is_from": "the Materials Project"}, {"formula": "NH3·H2O", "space_group": "Pbca", "share_of_atoms": 0.113, "formation_energy_eV_per_atom": -0.675}, {"formula": "H2O", "space_group": "R-3", "share_of_atoms": 0.048, "formation_energy_eV_per_atom": -1.067, "structure_is_from": "the Materials Project"}], "energy_above_that_mixture_meV_per_atom": 132}, "structure": {"cell": {"a": 12.661, "b": 9.794, "c": 8.248, "beta": 91.51}, "sites": [["N", "8f", 0.1247, 0.1904, 0.385], ["H", "8f", 0.0753, 0.387, 0.1339], ["H", "8f", 0.0891, 0.51, 0.386], ["H", "8f", 0.112, 0.0964, 0.4342], ["H", "8f", 0.213, 0.4131, 0.133], ["H", "8f", 0.2216, 0.4592, 0.4174], ["H", "8f", 0.2509, 0.1912, 0.2244], ["Mn", "4e", 0, 0.8488, 0.25], ["C", "8f", 0.116, 0.1243, 0.0938], ["C", "8f", 0.1139, 0.3034, 0.4739], ["C", "8f", 0.1439, 0.4251, 0.373], ["C", "8f", 0.1493, 0.3688, 0.201], ["C", "8f", 0.166, 0.215, 0.2243], ["O", "8f", 0.0856, 0.3071, 0.6175], ["O", "8f", 0.0906, 0.0043, 0.1334], ["O", "8f", 0.1108, 0.1712, 0.9523]], "relaxed_in": "r²SCAN+rVV10", "before_relaxation": {"source": "a measured one from the Crystallography Open Database", "space_group": "C2/c", "cell": {"a": 13.124, "b": 10.028, "c": 8.237, "beta": 90.76}, "sites": [["N", "8f", 0.1258, 0.1881, 0.3835], ["H", "8f", 0.0878, 0.3791, 0.1389], ["H", "8f", 0.0942, 0.4866, 0.3783], ["H", "8f", 0.1136, 0.1214, 0.4202], ["H", "8f", 0.207, 0.4003, 0.1409], ["H", "8f", 0.2105, 0.4516, 0.4068], ["H", "8f", 0.2394, 0.1925, 0.2222], ["Mn", "4e", 0, 0.8511, 0.25], ["C", "8f", 0.1147, 0.1214, 0.093], ["C", "8f", 0.115, 0.2968, 0.4721], ["C", "8f", 0.145, 0.4166, 0.3714], ["C", "8f", 0.1505, 0.361, 0.1987], ["C", "8f", 0.1661, 0.2112, 0.2203], ["O", "8f", 0.0863, 0.301, 0.616], ["O", "8f", 0.0902, 0.006, 0.1351], ["O", "8f", 0.1073, 0.1675, 0.9524]]}}, "measured": ["Measured at an unlisted temperature: a = 13.124 Å, b = 10.028 Å, c = 8.237 Å and β = 90.76° (Inorganic Chemistry, 2000; COD 4321243). The relaxed volume is 5.7% smaller. In the measured cell, the relaxed fractional coordinates put every atom but H within 0.09 Å of its measured place, and every H within 0.28 Å. A measured place of H is often rough, above all where it was found with X-rays, which hardly see H and put it too near the atom that it is bonded to."], "notes_on_the_results": {"notes": ["DFT reaches this structure both by itself and after a learned potential has taken the relaxation's first steps. No distortion of lower symmetry was looked for, except any that an order of spins or orbitals brings, so the crystal may be unstable against one.", "Its volume ends 6% smaller than in the measured structure from which it began. The calculation leaves out thermal and zero-point expansion.", "The strongest bonds, judged by their lengths, form chains, and the shortest contact between those is H–H at 2.18 Å. Between atoms other than H it is C–O at 3.34 Å.", "The band gap is direct, at Γ."]}, "run_times": {"relaxation_and_ground_state": ["The learned potential PET-OMat, first guess at the structure, which DFT may not use (62 atoms): 26 s on 4 vCPUs (AMD EPYC).", "r²SCAN+rVV10 single point, 14 runs (spin-polarised): from 10 s (62 atoms, 24 k-points, light settings) to 27 s (124 atoms, 18 k-points, light settings) on 16 vCPUs (AMD EPYC), summing to 4.2 min.", "r²SCAN+rVV10 relaxation, 5 runs (62 atoms, spin-polarised): from 16 s (24 k-points, 2 steps) to 65 s (90 k-points, 2 steps) on 16 vCPUs (AMD EPYC), summing to 3.5 min.", "r²SCAN+rVV10 single point with band energies, 2 runs (62 atoms, 90 k-points, spin-polarised): 2.1 min (bands at 5 k-points) and 2.2 min (bands at 73 k-points) on 16 vCPUs.", "Together these used 3.2 vCPU-hours."]}}